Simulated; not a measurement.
{"material": "amorphous Si₃₉Ca₃₆Mg₂₅", "family": "amorphous metals", "design": {"base": "Ca", "second": "Mg", "second_percent": 25, "third": "Si", "third_percent": 39, "fourth": null, "fourth_percent": 0}, "nominal_atomic_percent": {"Ca": 36.0, "Mg": 25.0, "Si": 39.0}, "method": "One cell of this glass, which learned potentials quenched from the melt and DFT then relaxed. One cell's values scatter about the glass's. So fast a quench leaves more disorder than a real glass has, and the composition may really crystallise or unmix. VASP then calculated the cells in r²SCAN at one k-point, without spin. A cell counts as relaxed if no force is over 0.15 eV/Å. For the moduli, our DFT code relaxed the atoms of this cell further, to a tolerance of 0.01 eV/Å, in r²SCAN at one k-point, at VASP's volume and with spin treated as in VASP. No atom moved by more than 0.03 Å. Our DFT code then relaxed the atoms again under each of six strains, at ±1%. A cell gives no moduli if an atom then moves by over 0.15 Å. One k-point is coarse for a metal, so a finer mesh could move the moduli either way. The moduli are Voigt's averages, an upper bound. Neighbours are counted within the mean of their solid-angle shells, and their means are over the atoms. The mean bond length averages each kind of bond's median. The formation energy is from the elements' crystals and molecules, whose runs had their own cutoff and k-meshes, with no correction.", "check_against_measurements": {"summary": "Against measurements on amorphous metals, this method's mean error, and its root-mean-square error in a change, were: density 3% high and 9% (31 cases); Young's modulus 9% low and 17% (58 cases, and 2 with no value). Over amorphous materials of all sorts, they were 1% high and 2% for 50 bond lengths, and 1% high and 13% for 53 coordination numbers. No formation energy or thermal conductivity was compared. Magnetisations were compared almost only for alloys rich in Fe, Co and Ni. The spins start parallel, so a dilute alloy can keep a moment here and really be no ferromagnet, as Co₄₅Y₅₅ did, with 0.12 T. Moduli for which DFT relaxed the atoms under strain, as here, weren't compared with measurements. In those that were, a learned potential proposed how the atoms shift, which relaxes them less fully, and so gives stiffer values. So this record's method is probably further below measured moduli, on average, than that comparison shows.", "properties": {"density": {"bar": "missed, with an error in a change of 9%, against a bar of 5.5% and 80% for predicting no change", "least_change_taken_as_resolved": "10%"}, "Young's modulus": {"bar": "unchecked", "least_change_taken_as_resolved": "22%"}}}, "atoms_in_the_cell": {"Ca": 36, "Mg": 25, "Si": 39}, "density_g_per_cm3": 2.129, "youngs_modulus_gpa": 51.699, "mean_coordination": 11.24, "mean_bond_length_angstrom": 3.201, "formation_energy_ev_per_atom": -0.286, "bulk_modulus_gpa": 40.694, "shear_modulus_gpa": 20.065, "failures": [], "structure_from_the_learned_potential": {"cubic_cell_side_angstrom": 13.525, "positions_angstrom": {"Ca": [[4.036, 3.477, 13.523], [9.607, 5.418, 4.309], [6.871, 8.813, 12.918], [9.989, 10.478, 0.122], [3.698, 0.861, 4.461], [7.811, 0.087, 2.531], [7.527, 1.892, 8.573], [2.459, 3.221, 7.086], [0.98, 9.497, 2.469], [12.674, 4.263, 2.731], [4.44, 2.545, 10.214], [11.416, 10.1, 5.516], [10.53, 3.943, 12.645], [5.865, 4.279, 6.274], [6.877, 7.876, 9.149], [1.422, 8.193, 11.508], [13.015, 2.135, 5.586], [2.645, 13.476, 9.025], [10.372, 7.113, 8.134], [4.596, 10.687, 10.434], [12.753, 1.178, 11.376], [9.249, 2.029, 5.218], [5.857, 11.19, 4.762], [0.764, 4.514, 12.65], [11.906, 7.45, 0.471], [6.72, 7.588, 3.243], [7.375, 2.001, 12.43], [8.289, 10.203, 7.121], [2.485, 6.553, 4.371], [12.107, 3.941, 9.323], [2.539, 10.192, 6.346], [13.448, 5.862, 6.474], [12.804, 12.144, 8.603], [1.525, 1.668, 1.524], [3.755, 7.027, 0.876], [9.186, 12.449, 10.193]], "Mg": [[11.248, 0.242, 3.052], [13.358, 8.951, 8.1], [4.752, 12.518, 1.807], [8.946, 6.258, 1.043], [8.959, 10.375, 3.407], [9.408, 7.026, 11.614], [12.95, 12.586, 0.854], [5.912, 12.613, 8.055], [7.056, 12.312, 12.925], [10.893, 1.376, 7.972], [3.238, 10.576, 0.035], [1.14, 11.683, 11.597], [1.92, 5.372, 9.494], [6.358, 5.512, 12.112], [7.001, 4.122, 1.701], [4.352, 3.952, 3.234], [5.166, 7.876, 6.163], [3.46, 8.311, 8.784], [10.173, 0.371, 13.197], [9.73, 2.778, 1.932], [11.8, 9.12, 10.885], [4.012, 13.39, 12.418], [8.408, 4.571, 9.952], [0.405, 12.384, 4.182], [4.908, 5.539, 9.412]], "Si": [[11.952, 11.95, 11.896], [1.77, 3.468, 4.156], [9.133, 8.261, 5.051], [5.354, 10.083, 7.604], [4.644, 7.726, 11.251], [4.774, 1.486, 7.305], [6.055, 13.425, 10.673], [1.415, 2.742, 9.964], [10.95, 4.05, 6.577], [9.079, 9.398, 10.393], [12.105, 1.882, 0.925], [11.955, 6.187, 11.332], [2.006, 12.312, 1.834], [13.194, 6.718, 9.418], [11.695, 13.111, 5.721], [10.71, 10.095, 8.666], [6.416, 0.772, 5.717], [5.373, 1.718, 1.876], [10.292, 8.032, 2.936], [2.112, 1.627, 11.97], [9.525, 12.503, 4.877], [8.347, 13.263, 6.793], [2.051, 4.602, 2.017], [8.708, 4.632, 7.218], [7.757, 6.776, 6.322], [3.048, 11.502, 3.81], [12.976, 10.076, 13.12], [3.928, 9.079, 3.674], [0.188, 1.461, 8.368], [1.718, 10.482, 9.25], [3.411, 6.073, 7.253], [5.087, 9.513, 1.669], [0.3, 8.532, 5.275], [12.647, 7.151, 3.678], [0.794, 6.599, 1.737], [6.519, 2.459, 3.923], [7.032, 10.868, 1.675], [3.463, 5.685, 11.704], [9.865, 2.025, 10.522]]}}, "structure_relaxed_by_dft": {"cubic_cell_side_angstrom": 13.488, "positions_angstrom": {"Ca": [[3.892, 3.268, 0.066], [8.941, 5.186, 4.34], [6.685, 8.524, 13.209], [10.003, 10.425, 0.22], [3.815, 0.982, 4.33], [8.034, 13.448, 2.424], [7.596, 2.092, 8.598], [2.461, 3.16, 6.967], [1.203, 9.494, 2.405], [12.378, 4.473, 3.022], [4.336, 2.646, 10.144], [11.554, 9.976, 4.789], [10.62, 3.781, 12.904], [5.866, 4.327, 6.317], [7.082, 8.099, 9.21], [1.646, 8.22, 11.378], [12.95, 1.966, 5.448], [2.703, 13.363, 8.882], [10.492, 7.146, 7.876], [4.85, 10.652, 10.513], [12.746, 0.991, 11.048], [9.534, 1.852, 5.002], [5.916, 11.352, 4.772], [0.808, 4.65, 12.406], [11.905, 7.396, 0.433], [6.586, 7.672, 3.326], [7.424, 1.968, 12.399], [8.483, 10.26, 6.947], [2.52, 6.52, 4.303], [12.084, 3.848, 9.115], [2.669, 10.339, 6.335], [13.486, 5.79, 6.361], [12.647, 11.771, 8.547], [0.743, 1.695, 1.444], [3.733, 6.886, 0.767], [9.066, 12.586, 10.185]], "Mg": [[11.274, 13.049, 3.057], [0.372, 8.598, 7.997], [4.879, 12.738, 1.686], [8.964, 6.315, 1.123], [8.835, 10.174, 3.365], [9.372, 7.521, 11.61], [13.116, 12.052, 0.907], [6.008, 12.683, 8.072], [7.211, 12.046, 12.773], [10.848, 1.23, 7.891], [3.207, 10.724, 0.04], [1.176, 11.56, 11.494], [1.916, 5.32, 9.373], [6.328, 5.431, 11.764], [6.509, 4.878, 1.228], [4.447, 4.038, 3.197], [5.173, 7.911, 6.229], [3.618, 8.389, 8.719], [10.357, 0.267, 13.286], [8.639, 3.105, 1.946], [11.993, 8.871, 10.697], [3.734, 13.369, 12.31], [8.979, 4.7, 10.077], [0.505, 12.221, 4.29], [4.902, 5.682, 9.215]], "Si": [[12.023, 11.866, 11.908], [1.734, 3.404, 4.065], [9.192, 8.13, 5.057], [5.488, 10.154, 7.579], [4.691, 7.604, 11.17], [4.861, 1.557, 7.236], [5.925, 0.044, 10.708], [1.387, 2.656, 9.753], [10.963, 4.067, 6.345], [8.245, 9.93, 11.303], [11.031, 1.974, 1.925], [11.506, 6.0, 11.158], [2.172, 12.553, 1.808], [13.121, 6.632, 9.535], [11.649, 12.822, 5.805], [9.777, 9.604, 9.486], [6.541, 0.85, 5.678], [5.932, 2.032, 1.82], [10.438, 7.654, 3.063], [1.921, 1.792, 11.934], [9.437, 12.339, 4.903], [8.43, 13.336, 6.867], [1.959, 4.502, 1.964], [8.786, 4.657, 7.317], [7.742, 6.796, 6.438], [3.101, 11.624, 3.787], [12.977, 9.88, 12.932], [3.877, 9.175, 3.811], [0.166, 1.266, 8.224], [1.803, 10.426, 9.157], [3.279, 6.118, 7.162], [4.856, 9.471, 1.738], [0.454, 8.593, 5.297], [12.902, 7.239, 3.667], [0.816, 6.565, 1.696], [6.827, 2.692, 3.981], [6.838, 10.838, 1.724], [3.505, 5.551, 11.54], [9.942, 2.039, 10.611]]}}, "run_times": ["tight r²SCAN relaxation in our DFT code, 6 runs (100 atoms): 17 to 46 s each on 16 vCPUs (AMD EPYC, Intel Xeon).", "r²SCAN relaxations in our DFT code at a strain of each sign, 18 runs (100 atoms): 30 to 104 s each on 16 vCPUs (AMD EPYC, Intel Xeon)."]}